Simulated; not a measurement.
{"formula": "Ag3NSeO3", "space_group": "R3c", "property": "point defect", "of": {"defect": "S on N's site"}, "method": {"name": "DD-RSH-CAM supercell at one k-point, with the atoms held where r²SCAN left them after a search in PBEsol, and corrected for its size", "program": "VASP 6.6.1, with our DFT code for the band gap and the permittivities, and pydefect 0.10.1 for the correction", "known_error": "Seventeen donors' levels were 0.19 eV from measured ones on average, but the six deeper than 0.1 eV were 0.4 off and the worst 1.7."}, "notes": ["Charges from +1 to −1 were calculated, in a supercell of 64 atoms whose images lie 10.5 Å apart. There, at one mean-value k-point, away from Γ, VASP relaxed twelve defect structures with PBEsol, and then, with r²SCAN, the best at each charge that the defect held. A relaxation stops, often at its first step in the second functional, once it is predicted to gain under 4 meV more in the first or 8 meV in the second, and that gain is counted. One that runs out of steps may have up to 50 meV left. The size correction (after Kumagai and Oba) uses a static permittivity of 8.1 to 10.6 by axis.", "Only the nearest neighbours are listed, so longer bonds may be left out.", "The remaining notes are on the crystal's structure and ground state.", "r²SCAN puts Cu's and Ag's filled d levels too high, so such a compound's gap is typically 0.8 to 1.5 eV too narrow, and can close."], "caution": "Some of these results are doubtful; see the notes after them.", "structure": {"cell": {"a": 8.462, "c": 11.555}, "sites": [["Ag", "18b", 0.0609, 0.2614, 0], ["N", "6a", 0, 0, 0.068], ["Se", "6a", 0, 0, 0.2174], ["O", "18b", 0.0733, 0.2086, 0.2726]], "relaxed_in": "r²SCAN", "starting_structure": "a measured one from the Crystallography Open Database"}, "values": {"host_band_gap_eV": 2.58, "stable_charges": [1, 0, -1], "transition_levels": [{"charges": "+1/0", "above_valence_band_eV": 1.85, "below_conduction_band_eV": 0.73}, {"charges": "0/-1", "above_valence_band_eV": 1.9, "below_conduction_band_eV": 0.68}]}, "ground_state": {"method": "r²SCAN", "program": "our DFT code", "energy_above_hull_meV_per_atom": 327, "magnetic_order": "none"}, "notes_on_the_results": {"notes": ["VASP then ran DD-RSH-CAM on three of the defect's structures and on the perfect cell, with the atoms held. Those are the states that were stable in r²SCAN or might become so, and the hybrid hasn't tested any other charge. The valence-band top is the perfect cell's highest level, moved by r²SCAN's step from its k-point to the true top, and the gap of 2.6 eV is DD-RSH-CAM's by our DFT code. DD-RSH-CAM's share of exact exchange falls from 100% at short range to 20% at long range, which is the inverse of the crystal's electronic permittivity, and is half way between at 0.4 Å.", "As the Fermi level rises through the gap, the defect's charge goes from +1 to 0, then −1. (+1/0) lies 1.85 eV above the valence-band top and 0.73 eV below the conduction-band bottom. (0/−1) lies 1.90 eV above the valence-band top and 0.68 eV below the conduction-band bottom.", "Counting from the valence-band top, the study from r²SCAN's energies, in HSE06's gap of 1.9 eV, has (+1/0) at 0.95 eV; (0/−1) at 1.34 eV. That puts (+1/0) 0.90 eV and (0/−1) 0.51 eV below HSE06's conduction-band bottom.", "At a charge of +1, it has 1 Se at 2.22 Å and 3 Ag at 2.37 Å, where N had 1 Se at 1.73 Å and 3 Ag at 2.15 Å. At a charge of 0, with one unpaired electron and 56% of the atoms' spin on one S, it has 3 Ag at 2.32 Å and 1 Se at 2.69 Å, where N had 1 Se at 1.73 Å and 3 Ag at 2.15 Å, and lies 0.7 Å off the site. At a charge of −1, it has 3 Ag at 2.32 Å, where N had 1 Se at 1.73 Å and 3 Ag at 2.15 Å (of which 1 Se is now 3.04 Å away), and lies 1.3 Å off the site.", "At a charge of −1, DD-RSH-CAM leaves a force of 1.7 eV/Å, net of any in the perfect cell, on an atom, so that state might gain up to some tenths of an eV by relaxing.", "The charge 0 is stable by only 0.02 eV, which is within this method's error, so it may not be stable at all. In our tests on nine oxides of Zn, Cd or main-group metals, DD-RSH-CAM's gap was always wider than the measured one, by 0.7 eV on average. So this gap may be too wide, and levels may lie nearer one edge or both than is given."]}, "run_times": {"this_property": ["Our DFT code, r²SCAN DFPT permittivity and Born charges with their ground state (16 atoms, 108 k-points, further k-points of its own for the field's response): 73 s on 16 vCPUs (AMD EPYC).", "Our DFT code, RPA@r²SCAN dielectric matrix at one q-point with its ground state (16 atoms, 4 k-points, 996 empty bands, 150 eV screening cutoff): 23 s on 16 vCPUs (AMD EPYC).", "Our DFT code, DD-RSH-CAM single point (16 atoms, 80 k-points): 1.8 min on 16 vCPUs (AMD EPYC).", "Our DFT code, r²SCAN single point (16 atoms, 50 k-points): 12 s on 4 vCPUs (AMD EPYC).", "Our DFT code, HSE06 single point (16 atoms, 80 k-points): 56 s on 16 vCPUs (AMD EPYC).", "Our DFT code, r²SCAN single point with band energies (16 atoms, 108 k-points, bands at 4 k-points): 10 s on 4 vCPUs (AMD EPYC).", "Our DFT code, r²SCAN DFPT Γ-point phonons, permittivity and Born charges with their ground state (16 atoms, 108 k-points, further k-points of its own for the field's response): 1.9 min on 16 vCPUs (AMD EPYC).", "pydefect, finite-size charge corrections, 13 runs: 2 to 3 s each on 4 vCPUs, summing to 33 s.", "Its runs, timed or not, include those on the perfect crystal, and the semilocal search for the defect's structures."]}}